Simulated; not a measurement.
{"formula": "BaGe3Se4", "space_group": "Pm", "property": "spin–orbit splittings at the band edges", "method": {"name": "r²SCAN with spin–orbit coupling", "program": "dft", "known_error": "In our tests on 11 semiconductors with no atom heavier than tellurium, r²SCAN's split-off energies were typically 5% under the measured ones (in Carrier and Wei, arXiv:cond-mat/0403409), while its gaps are usually too narrow, and its spin splittings have had only one test against measurement (Sakano et al., arXiv:1205.3005)."}, "notes": ["The bands, and so the gap, were made self-consistent with spin–orbit coupling, with no atom moved.", "Coordinates of k are in the reciprocal axes of the conventional cell."], "caution": "The crystal's structure or ground state is in some doubt; see the notes after the results.", "values": {"r²SCAN_gap_without_the_coupling_eV": 0.78, "r²SCAN_gap_with_the_coupling_eV": 0.75, "valence_top_at": "near k = (0.48, 0.01, −0.05)", "conduction_bottom_at": "near k = (0.49, 0, 0.05)", "valence_spin_splitting_meV": 36, "valence_spin_splitting_coefficient_α_eV_Å": 0.48, "conduction_spin_splitting_meV": 9, "conduction_spin_splitting_coefficient_α_eV_Å": 0.36}, "structure": {"cell": {"a": 4.53, "b": 4.014, "c": 11.561, "beta": 89.14}, "sites": [["Ba", "1a", 0, 0, 0], ["Ge", "1a", 0.2051, 0, 0.4902], ["Ge", "1b", 0.5513, 0.5, 0.2983], ["Ge", "1b", 0.8157, 0.5, 0.7665], ["Se", "1a", 0.4659, 0, 0.7715], ["Se", "1a", 0.9234, 0, 0.2956], ["Se", "1b", 0.4973, 0.5, 0.0871], ["Se", "1b", 0.874, 0.5, 0.5562]], "relaxed_in": "r²SCAN+rVV10", "starting_structure": "a calculated one from the Open Quantum Materials Database"}, "ground_state": {"method": "r²SCAN+rVV10", "program": "dft", "energy_above_hull_meV_per_atom": 107, "magnetic_order": "none"}, "notes_on_the_results": {"notes": ["Without the coupling, neither edge is a threefold level that lies clear of the other bands, so no split-off energy is given.", "Spins at the valence edge: the band's two branches lie 36 meV apart. The edge lies 0.039 Å⁻¹ from the zone-boundary point k = (0.5, 0, 0), where time reversal makes them meet, and 6.4 meV higher than the band there. Near that point they part by 2αk, with a linear coefficient α of 0.48 eV Å roughly along [1 0 0], 0.28 along [0 1 0], and next to nothing at right angles to both. The spins mix Rashba's pattern with Dresselhaus's. Their component along any one axis makes up at most 80% of their squared length, with each direction of k weighted by its splitting squared. But the spin–orbit field that splits the branches keeps less to one axis than the spins do, since they follow it more fully along some axes than along others. The field's share, which is the largest α² over the sum of α² along α's three principal axes, is 75%, and counts as the overall share. Rashba's pattern makes up 53% of the spins' squared length, with the same weights.", "Spins at the conduction edge: the band's two branches lie 9.3 meV apart. The edge lies 0.031 Å⁻¹ from the zone-boundary point k = (0.5, 0, 0), where time reversal makes them meet, and 2.3 meV lower than the band there. Near that point they part by 2αk, with a linear coefficient α of 0.36 eV Å along [0 1 0], 0.18 roughly along [3 0 −1], and next to nothing at right angles to both. The edge's offset is partly in a direction with less splitting, and parts the levels only as 0.013 Å⁻¹ would at the largest α. The spins mix Rashba's pattern with Dresselhaus's. Their component along any one axis makes up at most 81% of their squared length, with each direction of k weighted by its splitting squared. Rashba's pattern makes up 30% of the spins' squared length, with the same weights.", "The remaining notes are on the crystal's structure and ground state.", "At its size, the gap in r²SCAN+rVV10 is typically 20 to 40% too narrow, by our tests, and can be under half the real one."]}, "run_times": {"this_property": ["r²SCAN single point, 2 runs (8 atoms): 11 s (50 k-points) and 19 s (192 k-points) on 4 vCPUs (AMD EPYC).", "r²SCAN single point with band energies (8 atoms, 100 k-points, bands at 190 k-points): 12 s on 16 vCPUs (AMD EPYC).", "r²SCAN single point with band energies (8 atoms, 100 k-points, bands at 5 k-points): 13 s on 4 vCPUs (AMD EPYC).", "r²SCAN+SOC single point with band energies (8 atoms, 72 k-points, with a search for the band edges over many further k-points): 49 s on 16 vCPUs (AMD EPYC).", "Together these used 19 vCPU-minutes."]}}